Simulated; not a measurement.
{"formula": "Ca2Ru2Ga3", "space_group": "C2/m", "property": "Mössbauer parameters", "of": {"nucleus": "99Ru"}, "method": {"name": "r²SCAN", "program": "dft", "known_error": "In our tests its isomer shifts missed 11 measured ones by 0.06 mm/s on average, of a range of 1.9."}, "notes": ["The parameters are for atoms at rest. Velocities are for the γ ray of 89.4 keV. The coupling is eQVzz, for the excited level's tabulated quadrupole moment Q of +231 mb (Stone, IAEA, INDC(NDS)-0833, 2021).", "The isomer shift is against Ru metal, from the density at the nucleus by a straight line that is fitted to the measured shifts of 11 sites. Four of those are complex ions, which we calculated in salts of our own choice. We haven't compared this nucleus's calculated couplings with measured ones."], "values": {"sites": {"Ru": {"isomer_shift_mm_per_s": -0.3, "quadrupole_coupling_mm_per_s": -0.81, "Vzz_1e21_V_per_m2": -10.4, "asymmetry": 0.42, "Vzz_axis": "at 53° to its shortest bond (to Ga)"}}}, "structure": {"cell": {"a": 10.57, "b": 3.894, "c": 7.454, "beta": 116.16}, "sites": [["Ca", "4i", 0.3599, 0, 0.2334], ["Ru", "4i", 0.3742, 0, 0.7947], ["Ga", "2a", 0, 0, 0], ["Ga", "4i", 0.1554, 0, 0.4447]], "relaxed_in": "r²SCAN", "starting_structure": "a calculated one from the Open Quantum Materials Database"}, "ground_state": {"method": "r²SCAN", "program": "dft", "energy_above_hull_meV_per_atom": 53, "magnetic_order": "none"}, "notes_on_the_results": {"notes": ["By Löwdin's projections, Ru's d orbitals hold 7.62 electrons, and dxy + dx²−y² − (dxz + dyz)/2 − dz² is +0.17, with z along the axis of Vzz. These counts move charge from anions to cations, so they compare only between sites with like neighbours, and to about 0.03 electron. A positive imbalance makes Vzz more positive, but uneven p orbitals, which aren't counted, often outweigh it."]}, "run_times": {"this_property": ["r²SCAN single point with electric field gradients, 2 runs (7 atoms): 15 s (1,470 k-points) and 33 s (2,916 k-points) on 16 vCPUs (AMD EPYC).", "r²SCAN single point (7 atoms, 735 k-points): 10 s on 16 vCPUs (AMD EPYC).", "Together these used 15 vCPU-minutes."]}}